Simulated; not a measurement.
{"material": "amorphous SiO₂/largely crystalline HfO₂ with an oxide layer of 75% Y and 25% P", "family": "dipole layers between amorphous silica and largely crystalline hafnia", "design": {"dopant": "P", "codopant": "Y", "share": 75}, "added_cations_1e14_per_cm2": {"P": 1.81, "Y": 5.44}, "method": "Learned potentials made this structure. NEP89 quenched the two films, and PET-MAD relaxed them, and then, with every mass set to 25 u, melted the middle of the stack at 5000 K, held it at 3200 K for 4.5 ps, cooled it to 1400 K in 9 ps and then to 100 K, and relaxed it. r²SCAN at 500 eV (PAW, Γ point, dipole correction) then relaxed it for up to 12 steps, towards 0.12 eV/Å. Atoms tagged 0 stayed where the potentials put them, and those tagged 2 moved as one body. The undoped stacks' and crystalline oxides' values were calculated beforehand in the DFT code, with the same PAW files. A threshold shift is the vacuum step of a blank, which is the same stack with a layer of HfO₂, less this stack's. In trials with P alone, no chain of bonds joined the silica to the hafnia in 3 of 16 cells. The shift of such a cell is that of two separate faces with the oxide between them, and not of a bonded gate stack.", "check_against_measurements": "This method missed its check: for six elements, differences between mean shifts were 0.32 V off, where 0.25 was allowed and predicting no change gives 0.44. That supports a large change's direction, and not its size. The other quantities are unchecked. No measured shift was compared for P. Measured with Y alone, in other stacks: −0.14 V for 0.1 nm of its oxide, and −0.22 V for 0.7 nm (Zheng et al., IEEE Transactions on Electron Devices, 2022).", "limits": "There is no silicon channel, gate metal or fixed charge, and the layer was put at the interface by hand. The potentials have no explicit long-range electrostatics. PET-MAD's energies favour large dipoles more than r²SCAN's do, so it probably exaggerates differences between layers. The slab's free faces can set its gap. The melt's height is fixed by an assumed volume for each oxide, which the added thickness mostly repeats.", "note": "This is one small glass. Its step scatters from glass to glass by 0.6 to 1.2 V, depending on the layer, so only the mean of many is a prediction. A state's shares are as the DFT code divides it among the atoms, and another division would give other shares.", "zero_of_the_shifts": "The blank only adds HfO₂ to HfO₂, which should shift nothing, yet its vacuum step lies 0.26 ± 0.05 V from that of the stack with no layer, for an unknown cause. So the zero of these shifts is unsure by about that much, and those from the blank were mostly more negative than the measured ones.", "threshold_shift_of_all_cells_V": {"mean": -0.339, "standard_error": 0.076, "cells": 128, "mean_from_the_stack_with_no_layer": -0.074}, "r2SCAN": {"vacuum_step_hafnia_less_silica_eV": 0.092, "slab_gap_eV": 4.021, "highest_filled_state_shares": {"Si": 0.0, "O": 0.95, "Hf": 0.04, "Y": 0.0, "P": 0.0}, "lowest_empty_state_shares": {"Si": 0.32, "O": 0.64, "Hf": 0.02, "Y": 0.01, "P": 0.01}, "threshold_shift_V": -0.713, "largest_force_left_eV_per_angstrom": 0.108, "dopants": {"P": {"effective_coordination_number": 3.97, "oxygen_bond_angstrom": 1.537, "share_of_its_oxygens_on_Si": 0.25, "share_of_its_oxygens_on_Hf": 0.5}, "Y": {"effective_coordination_number": 4.99, "oxygen_bond_angstrom": 2.251, "share_of_its_oxygens_on_Si": 0.29, "share_of_its_oxygens_on_Hf": 0.75}}, "Si_O_Si_bridges": 44, "oxygens_on_one_Si": 9, "O_O_bonds": 0}, "structure_from_the_learned_potentials": {"cell_angstrom": [10.5, 10.5, 30.0], "elements": "Si O O Si Si O O O O Si O O O Si O Si O Si O O O O Si O Si Si Si Si O O Si O O O Si Si Si Si O O O O Si O O O Si O O O O O O O O Si O O O O O O O O O Si O Si O Si O Si O O O Hf O O Hf O Hf Hf Hf O O Hf Hf O Hf O O O Hf O Hf O O O O O Hf Hf O O Hf O Hf O O O O O O Hf Hf O O Hf O O O O O Hf O Hf O O O Hf O Hf O O O Hf Hf O O Hf O O O O O O O Y O O O O O Y Y O O P O Y O O P Y Y O", "tags": "0111101011101010110111000111001100110100100001010011111111011110001000012122112121212112222112111121222122111121111221221211222222122112121121211111111111111111111111", "positions_angstrom": [[6.169, 8.598, 8.665], [4.876, 9.526, 11.978], [9.882, 3.258, 9.786], [8.738, 1.083, 11.756], [8.52, 6.511, 12.23], [3.147, 6.063, 6.906], [3.681, 4.239, 11.424], [7.966, 6.501, 6.162], [5.332, 8.062, 9.915], [0.27, 0.35, 13.953], [9.935, 0.349, 12.546], [3.481, 0.656, 8.325], [8.308, 7.377, 10.885], [1.668, 5.991, 7.596], [8.936, 7.636, 16.023], [1.436, 3.488, 6.296], [5.051, 1.366, 13.082], [5.608, 0.507, 11.827], [7.749, 8.847, 8.856], [3.022, 2.603, 14.578], [5.231, 1.073, 10.358], [1.105, 6.937, 11.739], [9.06, 3.06, 6.642], [9.16, 4.525, 7.287], [2.323, 1.757, 8.513], [9.932, 3.746, 11.331], [6.442, 5.563, 14.126], [1.423, 7.689, 10.252], [2.502, 4.258, 5.283], [5.231, 5.897, 5.506], [8.95, 7.934, 9.529], [9.514, 5.24, 11.787], [0.892, 1.212, 9.035], [1.892, 6.64, 9.075], [8.881, 8.58, 14.69], [3.408, 1.307, 13.679], [6.396, 6.218, 6.649], [4.292, 8.278, 11.106], [6.425, 4.864, 7.587], [9.197, 1.808, 7.676], [8.945, 7.598, 13.348], [5.918, 7.503, 7.505], [6.14, 3.351, 7.01], [2.119, 2.193, 6.961], [5.834, 2.175, 8.079], [2.716, 2.832, 9.65], [3.899, 4.96, 5.933], [4.289, 6.854, 11.88], [10.445, 3.09, 5.702], [4.702, 3.563, 6.261], [2.751, 8.573, 10.589], [2.809, 1.772, 12.142], [1.046, 3.602, 11.771], [8.955, 2.678, 12.098], [10.307, 9.448, 14.622], [2.566, 3.069, 11.24], [7.192, 4.423, 14.967], [8.993, 0.814, 10.166], [7.493, 2.953, 6.127], [5.008, 4.931, 13.622], [7.235, 0.537, 12.041], [0.017, 8.439, 9.873], [6.261, 6.896, 14.964], [9.209, 6.753, 8.493], [0.376, 6.528, 6.675], [5.028, 0.92, 8.744], [2.363, 7.923, 13.646], [9.854, 1.72, 9.158], [5.696, 10.062, 8.244], [9.309, 6.097, 7.045], [1.32, 4.409, 7.656], [4.026, 5.39, 12.481], [7.261, 10.03, 22.899], [3.898, 3.129, 18.7], [2.007, 2.294, 24.664], [5.511, 3.666, 23.189], [5.709, 0.888, 20.309], [7.146, 3.333, 18.927], [3.763, 6.249, 24.292], [2.016, 8.346, 20.964], [2.011, 3.664, 23.191], [2.825, 9.194, 15.142], [9.01, 8.916, 23.192], [10.133, 3.216, 18.693], [5.513, 5.104, 24.715], [5.183, 4.597, 19.374], [0.119, 7.553, 20.45], [7.259, 7.504, 22.708], [0.263, 6.251, 24.292], [0.258, 7.503, 22.707], [9.01, 7.545, 24.665], [5.595, 8.483, 21.126], [10.052, 2.294, 16.794], [5.512, 10.354, 24.715], [8.837, 4.853, 19.445], [1.664, 9.044, 16.619], [5.33, 2.502, 16.303], [9.012, 3.562, 21.061], [2.008, 7.544, 24.667], [7.652, 8.119, 18.767], [2.01, 8.915, 23.193], [7.262, 6.251, 24.291], [3.755, 7.503, 22.708], [1.934, 0.183, 13.827], [0.261, 1.001, 24.29], [0.261, 10.028, 22.901], [0.235, 2.338, 20.506], [1.565, 0.914, 19.894], [10.048, 0.415, 17.528], [5.478, 3.464, 21.063], [0.257, 2.252, 22.705], [7.673, 9.636, 14.76], [8.895, 1.097, 20.307], [6.922, 3.668, 16.779], [7.364, 7.472, 20.628], [9.011, 10.354, 24.715], [3.754, 2.252, 22.706], [3.326, 2.97, 16.734], [0.262, 4.78, 22.902], [2.011, 10.353, 24.716], [1.898, 3.298, 21.073], [5.508, 2.296, 24.661], [8.053, 1.981, 16.447], [3.853, 7.699, 20.554], [2.014, 5.103, 24.717], [3.761, 1.002, 24.29], [9.008, 2.296, 24.661], [3.761, 4.779, 22.902], [5.508, 7.545, 24.663], [9.011, 3.666, 23.189], [10.174, 4.098, 15.895], [7.262, 1.002, 24.288], [3.76, 10.028, 22.902], [1.746, 1.736, 17.073], [8.996, 8.786, 21.02], [5.51, 8.916, 23.191], [1.403, 10.387, 18.111], [7.256, 2.255, 22.705], [3.856, 5.864, 20.103], [7.142, 2.11, 20.596], [9.012, 5.104, 24.715], [9.043, 6.275, 20.89], [7.262, 4.781, 22.899], [6.007, 10.026, 17.448], [0.532, 6.228, 14.205], [0.053, 6.121, 18.931], [4.054, 0.265, 14.899], [6.326, 0.643, 15.482], [5.567, 5.104, 17.432], [6.839, 5.742, 19.82], [7.161, 5.801, 12.673], [2.537, 5.502, 13.22], [0.22, 8.96, 19.035], [6.822, 6.983, 17.04], [1.21, 3.865, 14.435], [3.586, 10.241, 18.273], [2.306, 4.532, 16.218], [4.679, 9.302, 17.726], [4.335, 8.617, 16.365], [3.666, 1.808, 20.459], [0.066, 1.743, 14.747], [8.325, 5.312, 17.469], [1.553, 6.723, 13.22], [8.74, 9.945, 18.948], [10.333, 6.08, 16.728], [4.792, 8.095, 18.674]]}, "structure_after_r2SCAN": {"cell_angstrom": [10.5, 10.5, 30.0], "elements": "Si O O Si Si O O O O Si O O O Si O Si O Si O O O O Si O Si Si Si Si O O Si O O O Si Si Si Si O O O O Si O O O Si O O O O O O O O Si O O O O O O O O O Si O Si O Si O Si O O O Hf O O Hf O Hf Hf Hf O O Hf Hf O Hf O O O Hf O Hf O O O O O Hf Hf O O Hf O Hf O O O O O O Hf Hf O O Hf O O O O O Hf O Hf O O O Hf O Hf O O O Hf Hf O O Hf O O O O O O O Y O O O O O Y Y O O P O Y O O P Y Y O", "tags": "0111101011101010110111000111001100110100100001010011111111011110001000012122112121212112222112111121222122111121111221221211222222122112121121211111111111111111111111", "positions_angstrom": [[6.169, 8.598, 8.665], [4.852, 9.497, 11.968], [9.858, 3.257, 9.767], [8.697, 1.049, 11.728], [8.463, 6.466, 12.218], [3.147, 6.063, 6.906], [3.639, 4.19, 11.414], [7.966, 6.501, 6.162], [5.318, 8.054, 9.902], [0.18, 0.282, 13.921], [9.881, 0.279, 12.493], [3.481, 0.656, 8.325], [8.299, 7.343, 10.87], [1.668, 5.991, 7.596], [8.826, 7.576, 16.015], [1.436, 3.488, 6.296], [4.97, 1.344, 13.056], [5.563, 0.489, 11.825], [7.749, 8.847, 8.856], [2.888, 2.558, 14.504], [5.204, 1.067, 10.352], [1.066, 6.908, 11.706], [9.06, 3.06, 6.642], [9.16, 4.525, 7.287], [2.323, 1.757, 8.513], [9.897, 3.718, 11.32], [6.376, 5.515, 14.072], [1.406, 7.687, 10.252], [2.502, 4.258, 5.283], [5.231, 5.897, 5.506], [8.944, 7.93, 9.534], [9.478, 5.205, 11.78], [0.892, 1.212, 9.035], [1.892, 6.64, 9.075], [8.78, 8.523, 14.691], [3.312, 1.26, 13.636], [6.396, 6.218, 6.649], [4.268, 8.254, 11.094], [6.425, 4.864, 7.587], [9.197, 1.808, 7.676], [8.852, 7.547, 13.345], [5.918, 7.503, 7.505], [6.14, 3.351, 7.01], [2.119, 2.193, 6.961], [5.834, 2.175, 8.079], [2.702, 2.847, 9.626], [3.899, 4.96, 5.933], [4.234, 6.817, 11.842], [10.445, 3.09, 5.702], [4.702, 3.563, 6.261], [2.732, 8.574, 10.581], [2.748, 1.689, 12.069], [1.007, 3.557, 11.753], [8.927, 2.64, 12.073], [10.203, 9.394, 14.601], [2.524, 3.028, 11.224], [7.102, 4.38, 14.932], [8.969, 0.806, 10.135], [7.493, 2.953, 6.127], [4.936, 4.888, 13.592], [7.191, 0.522, 12.02], [0.007, 8.444, 9.861], [6.182, 6.864, 14.878], [9.209, 6.753, 8.493], [0.376, 6.528, 6.675], [5.028, 0.92, 8.744], [2.31, 7.867, 13.625], [9.854, 1.72, 9.158], [5.696, 10.062, 8.244], [9.309, 6.097, 7.045], [1.32, 4.409, 7.656], [3.959, 5.357, 12.458], [7.021, 9.863, 22.842], [3.698, 3.026, 18.633], [1.768, 2.127, 24.608], [5.272, 3.498, 23.132], [5.471, 0.762, 20.242], [6.932, 3.214, 18.859], [3.523, 6.082, 24.235], [1.785, 8.218, 20.906], [1.771, 3.497, 23.135], [2.752, 9.142, 15.114], [8.77, 8.749, 23.135], [9.932, 3.096, 18.645], [5.274, 4.937, 24.659], [4.99, 4.48, 19.306], [-0.104, 7.434, 20.397], [7.02, 7.337, 22.651], [0.023, 6.084, 24.235], [0.018, 7.336, 22.651], [8.771, 7.378, 24.608], [5.368, 8.32, 21.079], [9.912, 2.212, 16.751], [5.273, 10.187, 24.658], [8.624, 4.728, 19.412], [1.582, 8.942, 16.567], [5.178, 2.431, 16.247], [8.782, 3.412, 21.004], [1.768, 7.377, 24.61], [7.399, 8.008, 18.706], [1.77, 8.748, 23.136], [7.023, 6.083, 24.234], [3.516, 7.336, 22.652], [1.84, 0.118, 13.784], [0.021, 0.834, 24.233], [0.021, 9.861, 22.845], [0.005, 2.187, 20.457], [1.35, 0.777, 19.827], [9.873, 0.308, 17.44], [5.247, 3.332, 20.991], [0.017, 2.085, 22.649], [7.576, 9.581, 14.756], [8.653, 0.96, 20.202], [6.769, 3.589, 16.731], [7.139, 7.349, 20.574], [8.771, 10.187, 24.658], [3.515, 2.085, 22.649], [3.168, 2.879, 16.683], [0.023, 4.613, 22.845], [1.772, 10.186, 24.659], [1.653, 3.16, 21.011], [5.268, 2.128, 24.604], [7.901, 1.909, 16.386], [3.621, 7.563, 20.516], [1.774, 4.935, 24.66], [3.522, 0.834, 24.233], [8.768, 2.128, 24.604], [3.522, 4.612, 22.845], [5.269, 7.378, 24.606], [8.772, 3.499, 23.133], [10.034, 4.021, 15.857], [7.022, 0.835, 24.231], [3.52, 9.861, 22.845], [1.557, 1.66, 17.003], [8.771, 8.654, 20.939], [5.271, 8.749, 23.134], [1.203, 10.279, 18.047], [7.017, 2.088, 22.648], [3.66, 5.754, 19.993], [6.906, 1.969, 20.534], [8.772, 4.937, 24.658], [8.821, 6.148, 20.841], [7.022, 4.614, 22.843], [5.894, 10.012, 17.489], [0.444, 6.182, 14.145], [-0.143, 5.986, 18.912], [3.948, 0.239, 14.858], [6.204, 0.568, 15.486], [5.39, 5.022, 17.361], [6.633, 5.619, 19.765], [7.1, 5.735, 12.613], [2.469, 5.456, 13.187], [0.025, 8.825, 18.939], [6.646, 6.881, 16.978], [1.071, 3.814, 14.409], [3.43, 10.318, 18.102], [2.165, 4.455, 16.182], [4.534, 9.323, 17.701], [4.301, 8.617, 16.314], [3.446, 1.707, 20.398], [-0.05, 1.682, 14.685], [8.147, 5.218, 17.43], [1.492, 6.676, 13.195], [8.532, 9.812, 18.841], [10.183, 5.982, 16.738], [4.497, 8.132, 18.663]]}, "run_times": ["melt and quench of 2 cells with the learned potential PET-MAD, 64 runs (166 atoms): 2,109 to 5,119 s each on 4 vCPUs (AMD EPYC, Intel Xeon).", "r²SCAN relaxation, 128 runs (166 atoms): 110 to 1,414 s each on 16 vCPUs (AMD EPYC, Intel Xeon).", "HSE06 single point, 4 runs (166 atoms): 738 to 1,141 s each on 16 vCPUs (Intel Xeon)."]}